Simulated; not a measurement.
{"formula": "BaTiO3", "space_group": "P4mm", "property": "point defect", "of": {"defect": "interstitial Ba"}, "method": {"name": "HSE06 supercell at one k-point, with the atoms relaxed from where r²SCAN left them after a search in PBEsol, and corrected for its size, with r²SCAN's changes of energy in a larger supercell of 130 atoms", "program": "VASP 6.6.1, with our DFT code for the band gap and the permittivities, and pydefect 0.10.1 for the correction", "known_error": "This sort of defect wasn't checked systematically, but donors' levels deeper than 0.1 eV were 0.3 eV from measured ones on average, and anion vacancies' 0.5 eV; those tests had no larger supercell and no relaxation in the hybrid."}, "notes": ["Charges from +2 to 0 were calculated, in a supercell of 60 atoms whose images lie 9.8 Å apart. There, at one mean-value k-point, away from Γ, VASP relaxed ten defect structures with PBEsol, and then, with r²SCAN, the best at each charge that the defect held. A relaxation stops, often at its first step in the second functional, once it is predicted to gain under 4 meV more in the first or 8 meV in the second, and that gain is counted. One that runs out of steps may have up to 50 meV left. The size correction (after Kumagai and Oba) uses a static permittivity taken as 21 to over 200 by axis. In our DFT code's perturbation theory with r²SCAN a polar vibration is imaginary, at 129i cm⁻¹, so the crystal has no static permittivity of its own, and that vibration is taken as real and very soft.", "Only its likeliest places were calculated, so a lower one may have been missed. Only the nearest neighbours are listed, so longer bonds may be left out.", "A shallow level's depth isn't the hybrid's own, since the model takes its mass and permittivity from the study in r²SCAN. In such a compound of Ti, HSE06's gap may be too wide as well as too narrow, and the levels' depths err with it.", "The remaining notes are on the crystal's structure and ground state.", "The gap in r²SCAN is typically 20 to 30% too narrow, by our tests."], "caution": "Some of these results are doubtful; see the notes after them.", "structure": {"cell": {"a": 3.972, "c": 4.113}, "sites": [["Ba", "1a", 0, 0, 0], ["Ti", "1b", 0.5, 0.5, 0.4819], ["O", "1b", 0.5, 0.5, 0.0391], ["O", "2c", 0.5, 0, 0.5222]], "relaxed_in": "r²SCAN", "starting_structure": "a measured one from the Crystallography Open Database"}, "values": {"host_band_gap_eV": 3.35, "stable_charges": null, "transition_levels": [{"charges": "+2/+1", "above_valence_band_eV": 3.35, "below_conduction_band_eV": 0.0, "kind": "shallow donor"}, {"charges": "+1/0", "above_valence_band_eV": 3.35, "below_conduction_band_eV": 0.0, "kind": "shallow donor"}]}, "ground_state": {"method": "r²SCAN", "program": "our DFT code", "energy_above_hull_meV_per_atom": 0, "magnetic_order": "none"}, "notes_on_the_results": {"notes": ["By its imaginary polar vibration the perfect crystal would distort at 0 K, and these numbers are for the undistorted form.", "VASP then relaxed the perfect cell and two of the defect's structures in HSE06, on the same lattice. The perfect cell's atoms moved by up to 0.02 Å, which gained 0.09 eV, and the defect's structures were given the same moves beforehand. The valence-band top is the perfect cell's highest level, moved by r²SCAN's step from its k-point to the true top. The gap of 3.35 eV is HSE06's by our DFT code on r²SCAN's structure, plus the 0.04 eV by which relaxing widened it at the cell's k-point.", "The study in r²SCAN has these doubts. A separate search, for the crystal's doping limits, found this defect lower in the first supercell, with a formation energy at the valence-band top of 3.08 eV at a charge of +3. So which charges are stable isn't settled, nor is any level or energy that this undercuts. The hybrid started only from its structures, so a level beside a charge of +3 isn't settled here either.", "With r²SCAN, VASP also relaxed the states that are stable or nearly so in a larger supercell, of 130 atoms whose images lie 12.6 Å apart, and corrected them likewise. That changed their energies by −0.18 eV at +2. HSE06 wasn't run in that cell, and its energies at those charges are given the same changes.", "As the Fermi level rises through the gap, the defect's charge seems to go from +2 to +1, then 0. (+2/+1) is shallow: no deeper state of its electron was found, and a hydrogen-like model with a calculated band mass of 0.67 free-electron masses binds it by under 0.01 eV. (+1/0) is shallow: no deeper state of its electron was found, and a hydrogen-like model with a calculated band mass of 0.67 free-electron masses binds it by under 0.01 eV. No negative state was found to be stable in the gap.", "Counting from the valence-band top, the study from r²SCAN's energies, in HSE06's gap of 3.31 eV on r²SCAN's structure, has (+2/+1) shallow, under 0.01 eV from the conduction-band bottom by a hydrogen-like model; (+1/0) shallow, under 0.01 eV from the conduction-band bottom by a hydrogen-like model.", "At a charge of +2, it has 5 O at 2.34 to 2.82 Å and 1 Ba at 2.65 Å, and one Ba atom has moved 1.2 Å away from it.", "The defect's own relaxation in HSE06 gained 0.04 eV at +2 and 0.26 eV at +1.", "No run was made at a negative charge, since the search stops where PBEsol shows no level of the defect's own for more electrons, so such a state isn't ruled out.", "Another form of this crystal is 2 meV per atom lower, so this one may be unstable to a distortion that this supercell can't hold."]}, "run_times": {"this_property": ["Our DFT code, r²SCAN single point (5 atoms, 128 k-points): 5 s on 4 vCPUs (AMD EPYC).", "Our DFT code, HSE06 single point (5 atoms, 128 k-points): 11 s on 16 vCPUs (AMD EPYC).", "Our DFT code, r²SCAN single point with band energies (5 atoms, 250 k-points, bands at 4 k-points): 5 s on 4 vCPUs (AMD EPYC).", "Our DFT code, r²SCAN DFPT Γ-point phonons, permittivity and Born charges with their ground state (5 atoms, 250 k-points, further k-points of its own for the field's response): 31 s on 4 vCPUs (Intel Xeon).", "pydefect, finite-size charge corrections, 14 runs: 2 to 5 s each on 4 vCPUs (AMD EPYC), summing to 42 s.", "Its runs, timed or not, include those on the perfect crystal, and the semilocal search for the defect's structures."]}}